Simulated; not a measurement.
{"formula": "K2Sb2Te3Se", "space_group": "P1", "property": "orbital make-up of the electronic states", "method": {"name": "r²SCAN+rVV10, with Löwdin's projections of the states", "program": "our DFT code", "known_error": "In our tests on 61 crystals, our DFT code and VASP agreed within 0.05 eV on a centre and 1 point on a share nine times in ten, but another choice of orbitals often changes a share by 10 to 60% of itself, and typically moves a centre by 0.1 eV, or by 0.3 for an early metal's d and 0.7 for a metal's p."}, "notes": ["Our DFT code projects the states on free atoms' orbitals, made orthogonal by Löwdin's method, and our own script averages over energy, so counts and shares are approximate.", "A shell's centre is the mean energy of the middle 80% of its filled states, over all its element's atoms, and its marks are the means around their 10% and 90% points. Its count includes its share of the bonds, so a formally empty shell has one too.", "Energies are from the valence-band top, and states are counted down to −17 eV. A shell may have gaps between its marks, so its centre is a mean and needn't be a level. Weight in a distant band can pull a mark far out, and the centre too.", "The shares of the highest filled and the lowest empty state are means over any states that are degenerate with them. Those within 0.3 eV can differ, since a flatter band nearby can outweigh that state.", "The rest of the states lies in shells that aren't named, such as most elements' outer s, or in no orbital, as between the atoms. Most metals' empty p shells aren't projected on, so their neighbours' counts and shares take in part of that weight.", "These states are calculated without spin–orbit coupling, which would split Sb 5p, Se 4p and Te 5p.", "The remaining notes are on the crystal's structure and ground state.", "Without spin–orbit coupling, a narrow gap in r²SCAN+rVV10 of a compound of Sb, Te, Hg or Tl can be too wide as well as too narrow."], "values": {"filled_shells": {"K 3p": {"electrons_per_atom": 6.0, "centre_eV": -13.45, "lower_mark_eV": -13.5, "upper_mark_eV": -13.4}, "Sb 5s": {"electrons_per_atom": 1.9, "centre_eV": -8.48, "lower_mark_eV": -12.0, "upper_mark_eV": -2.7}, "Sb 5p": {"electrons_per_atom": 2.7, "centre_eV": null, "lower_mark_eV": null, "upper_mark_eV": -1.3}, "Te 5s": {"electrons_per_atom": 1.8, "centre_eV": -10.2, "lower_mark_eV": -11.5, "upper_mark_eV": -6.9}, "Te 5p": {"electrons_per_atom": 4.6, "centre_eV": -1.55, "lower_mark_eV": -4.1, "upper_mark_eV": -0.3}, "Se 4p": {"electrons_per_atom": 4.7, "centre_eV": -1.87, "lower_mark_eV": -4.3, "upper_mark_eV": -0.5}}, "shares_within_0.3_eV_of_the_valence_band_top_percent": {"Te 5p": 70, "Se 4p": 12, "Sb 5s": 8, "Sb 5p": 7, "the rest": 2}, "shares_within_0.3_eV_of_the_conduction_band_bottom_percent": {"Sb 5p": 53, "Te 5p": 28, "Sb 5s": 5, "Te 5s": 4, "Se 4p": 4, "the rest": 7}, "shares_of_the_highest_filled_state_percent": {"Te 5p": 63, "Sb 5s": 15, "Se 4p": 13, "Sb 5p": 7, "the rest": 3}, "shares_of_the_lowest_empty_state_percent": {"Sb 5p": 55, "Te 5p": 27, "Sb 5s": 5, "Te 5s": 5, "Se 4p": 3, "the rest": 6}}, "structure": {"cell": {"a": 6.662, "b": 6.865, "c": 7.618, "alpha": 111.6, "beta": 108.96, "gamma": 94.54}, "sites": [["K", "1a", 0, 0, 0], ["K", "1a", 0.3126, 0.7107, 0.5327], ["Sb", "1a", 0.5529, 0.4219, 0.9956], ["Sb", "1a", 0.7282, 0.2583, 0.4848], ["Te", "1a", 0.323, 0.2049, 0.5198], ["Te", "1a", 0.7833, 0.6578, 0.4645], ["Te", "1a", 0.9569, 0.4758, 0.9525], ["Se", "1a", 0.5167, 0.0634, 0.0286]], "relaxed_in": "r²SCAN+rVV10", "starting_structure": "a calculated one from the Open Quantum Materials Database"}, "ground_state": {"method": "r²SCAN+rVV10", "program": "our DFT code", "energy_above_hull_meV_per_atom": 27, "magnetic_order": "none"}, "notes_on_the_results": {"notes": ["Part of Sb 5p lies far down, among the s bands, which pull its lower mark down to −8.2 eV, and can pull its centre too, which comes out at −3.09 eV, so neither is given as a value.", "The highest energy at which K 3p holds most of the states is −13.40 eV, and the next band begins 0.50 eV above that."]}, "run_times": {"this_property": ["Our DFT code, r²SCAN+rVV10 single point with density of states (8 atoms, 4×4×4 k-mesh, 9×9×9 k-mesh for the density of states): 1.7 min on 16 vCPUs (Intel Xeon)."]}}